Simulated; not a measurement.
{"formula": "VCoSi", "space_group": "F-43m", "property": "refractive index and optical absorption", "method": {"name": "r²SCAN by independent particles, moved to HSE06's gap, without excitons, local fields, phonons or spin–orbit coupling", "program": "dft", "known_error": "In our tests on 54 crystals with direct gaps over 1.2 eV, it missed the refractive index measured below the gap by 3% on average, while Abbe numbers were about a quarter too high, and absorption near the edge was often only half the measured."}, "notes": ["The onsets share the error of HSE06's gap. In our tests on eight compounds of Cr, Fe, Co or Ni without moments, HSE06's gap was always wider than the measured one, by 0.5 to 2.3 eV, about as much as it lay above plain r²SCAN's.", "The remaining notes are on the crystal's structure and ground state.", "r²SCAN puts the magnetic metals Cr, Fe and Co too low in energy beside many of their compounds, so one that has been made can seem unstable, most of all where that element is among its competing phases.", "In an intermetallic compound, boride, carbide or silicide of a transition metal, the gap in r²SCAN can be too wide as well as too narrow."], "caution": "Some of these results are doubtful; see the notes after them.", "values": {"refractive_index_at_long_wavelengths": 4.55, "electronic_permittivity": 20.7, "refractive_index_at_589_nm": 6.62, "abbe_number": null, "onset_of_direct_absorption_at_1_per_μm_eV": 2.01, "onset_above_band_gap_eV": 0.48, "onset_of_direct_absorption_at_10_per_μm_eV": 2.17, "direct_absorption_at_589_nm_per_μm": 6.5, "efficiency_of_an_ideal_solar_cell_0.5_μm_thick_by_direct_absorption_percent": 15.9}, "structure": {"cell": {"a": 5.381}, "sites": [["V", "4a", 0, 0, 0], ["Co", "4c", 0.25, 0.25, 0.25], ["Si", "4b", 0.5, 0.5, 0.5]], "relaxed_in": "r²SCAN", "starting_structure": "a calculated one from the Open Quantum Materials Database"}, "ground_state": {"method": "r²SCAN", "program": "dft", "energy_above_hull_meV_per_atom": 20, "magnetic_order": "none"}, "notes_on_the_results": {"notes": ["Every transition is moved up by 0.63 eV, which makes the least direct gap 2.01 eV, as in HSE06. The band gap in HSE06 is 1.52 eV, and without phonons nothing is absorbed between the two.", "The transition across r²SCAN's least direct gap, at X, is allowed: its Kane energy 2|p|²/m is 1.89 eV, as a mean over polarisations. That is summed over the 2 transitions within about 0.03 eV of the lowest.", "Up to 9 eV, the mean ε₂, smoothed by 0.1 eV, has peaks of 60 at 2.6 eV, 22 at 4.1 eV, 20 at 4.7 eV and 8.1 at 7.7 eV.", "Light of 589 nm lies above the direct gap, so the index there is the real part of a complex one, which we haven't tested and which can change fast with the wavelength. The index rises by 2.5697 from 656 to 486 nm, for an Abbe number of 2.2, which doesn't count, since the crystal absorbs at or near those wavelengths.", "Sunlight (AM1.5G) offers 28.2 mA/cm² above the band gap of 1.52 eV, of which a film 500 nm thick on a mirror, with no reflection at its front, absorbs 14.3 by direct transitions. With only the radiative loss of a perfect absorber with that gap, a film's efficiency would be 15.9%. With so indirect a gap a real film also absorbs with a phonon's help, as silicon does, and could be far more efficient.", "The remaining notes are on the crystal's structure and ground state.", "The crystal lies 20 meV per atom above another structure of this formula, a measured one (COD 8102916) in space group Pnma."]}, "run_times": {"this_property": ["HSE06 single point with band energies (3 atoms, 7×7×7 k-mesh, bands at 4 k-points): 9 s on 16 vCPUs (AMD EPYC).", "r²SCAN single point with independent-particle optics (3 atoms, 9×9×9 k-mesh, 37 bands, k·p interpolation between the k-points): 16 s on 4 vCPUs (AMD EPYC).", "r²SCAN single point with independent-particle optics (3 atoms, 9×9×9 k-mesh, 1 k-point for the optics, 15 empty bands): 5 s on 4 vCPUs (AMD EPYC).", "Together these used 3.8 vCPU-minutes."]}}